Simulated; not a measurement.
{"formula": "Ba2HoTaO6", "space_group": "Fm-3m", "property": "infrared spectrum", "method": {"name": "r²SCAN, from the harmonic vibrations at Γ and the Born charges", "program": "our DFT code", "known_error": "In our tests of r²SCAN on 200 measured infrared and Raman lines of 41 crystals, half of the frequencies were within 1.6% and nine in ten within 7%, soft ones worst, but no intensity was compared with a measurement; none of those tests used our PAW files with 4f in the core."}, "notes": ["By symmetry, the optical modes are A1g + Eg + 2T2g, seen in Raman spectra alone; 4T1u, seen in infrared spectra alone; and T1g + T2u, seen in neither.", "Only a few kinds of bond are examined in naming a mode's motion, so it may also stretch others.", "The lines are at their harmonic, transverse frequencies, and a negative one is imaginary. Stability away from Γ wasn't calculated. Intensities are areas, averaged over directions and for a mole of the formula as it's written. A relative one has the largest as 100, and is null where symmetry forbids the line. Only the main shares of the kinetic energy are given.", "The values leave out spin–orbit coupling.", "The remaining notes are on the crystal's structure and ground state.", "Ho is calculated as trivalent, with its 4f electrons held in the core, so their moment and levels are left out. Its PAW file is pslibrary's, regenerated with an added f projector that was set by agreement with VASP.", "The gap in r²SCAN is usually too narrow, but the 4f levels that are left out, above all Pr's and Tb's, can really lie inside a wide gap, and make the real one narrower still.", "With spin–orbit coupling a gap in r²SCAN is usually too narrow, so it needn't be nearer the real one than the gap without.", "The ground state's values with spin–orbit coupling are our DFT code's without it, plus the changes that VASP finds in r²SCAN, since our DFT code can't add it with our PAW files that hold 4f electrons in the core."], "caution": "Some of these results are doubtful; see the notes after them.", "values": {"infrared_active_lines": 4, "strongest_line_cm-1": null, "as_calculated_for_the_unstable_structure": {"strongest_line_cm-1": 537, "its_intensity_km_per_mol": 4328, "total_intensity_km_per_mol": 11542, "highest_polar_longitudinal_frequency_cm-1": 696, "lines": [{"frequency_cm-1": -63, "symmetry": "T1g", "relative_intensity": null, "raman_active": false, "kinetic_energy": "O 100%"}, {"frequency_cm-1": 93, "symmetry": "T1u", "relative_intensity": 36, "raman_active": false, "kinetic_energy": "Ba 58%, O 23%"}, {"frequency_cm-1": 96, "symmetry": "T2g", "relative_intensity": null, "raman_active": true, "kinetic_energy": "Ba 99%"}, {"frequency_cm-1": 175, "symmetry": "T1u", "relative_intensity": 73, "raman_active": false, "kinetic_energy": "Ho 59%, O 37%"}, {"frequency_cm-1": 191, "symmetry": "T2u", "relative_intensity": null, "raman_active": false, "kinetic_energy": "O 100%"}, {"frequency_cm-1": 243, "symmetry": "T1u", "relative_intensity": 58, "raman_active": false, "kinetic_energy": "Ta 60%, O 28%"}, {"frequency_cm-1": 382, "symmetry": "T2g", "relative_intensity": null, "raman_active": true, "kinetic_energy": "O 99%"}, {"frequency_cm-1": 537, "symmetry": "T1u", "relative_intensity": 100, "raman_active": false, "kinetic_energy": "O 98%", "motion": "stretches Ta–O"}, {"frequency_cm-1": 587, "symmetry": "Eg", "relative_intensity": null, "raman_active": true, "kinetic_energy": "O 100%", "motion": "stretches Ta–O"}, {"frequency_cm-1": 830, "symmetry": "A1g", "relative_intensity": null, "raman_active": true, "kinetic_energy": "O 100%", "motion": "stretches Ta–O"}]}}, "structure": {"cell": {"a": 8.438}, "sites": [["Ba", "8c", 0.25, 0.25, 0.25], ["Ho", "4a", 0, 0, 0], ["Ta", "4b", 0.5, 0.5, 0.5], ["O", "24e", 0.2637, 0, 0]], "relaxed_in": "r²SCAN", "starting_structure": "a calculated one from the Materials Project"}, "ground_state": {"method": "r²SCAN", "program": "our DFT code", "energy_above_hull_meV_per_atom": 0, "magnetic_order_without_4f_moments": "none"}, "notes_on_the_results": {"notes": ["No line or strength counts as a value, since the structure is unstable.", "The Born charges, as means over directions and each element's atoms, are 2.73 for Ba, 4.68 for Ho, 6.62 for Ta and −2.79 for O. A line's dipole needn't follow from the mean Born charges, since their principal values run from −4.49 to −1.95 for O. A flat surface's strongest phonon polariton, at which the permittivity is −1, lies at 661 cm⁻¹.", "An imaginary frequency means that in r²SCAN the crystal would distort along that vibration. Moving the atoms along the vibration at 63i cm⁻¹ would lower the space group to I4/m, R-3 or C2/m, or further, depending on how its components are combined.", "The remaining notes are on the crystal's structure and ground state.", "The ground state's band edges weren't searched for again with spin–orbit coupling, so its gap with that may be too wide."]}, "run_times": {"this_property": ["Our DFT code, r²SCAN DFPT Γ-point phonons, permittivity and Born charges with their ground state (10 atoms, 4×4×4 k-mesh, 4×4×4 k-mesh for the field's response in a reduced basis, 8×8×8 k-mesh for the sum of the electric susceptibility): 6.1 min on 4 vCPUs (Intel Xeon)."]}}